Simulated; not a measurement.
{"material": "amorphous SiO₂/largely crystalline HfO₂ with an oxide layer of 75% Ti and 25% Tb", "family": "dipole layers between amorphous silica and largely crystalline hafnia", "design": {"dopant": "Tb", "codopant": "Ti", "share": 75}, "added_cations_1e14_per_cm2": {"Tb": 1.81, "Ti": 5.44}, "method": "Learned potentials made this structure. NEP89 quenched the two films, and PET-MAD relaxed them, and then, with every mass set to 25 u, melted the middle of the stack at 5000 K, held it at 3200 K for 4.5 ps, cooled it to 1400 K in 9 ps and then to 100 K, and relaxed it. r²SCAN in our DFT code at 500 eV (PAW, Γ point, dipole correction) then relaxed it for up to 12 steps, towards 0.12 eV/Å. Atoms tagged 0 stayed where the potentials put them, and those tagged 2 moved as one body. The undoped stacks' and crystalline oxides' values were calculated beforehand in our DFT code, with the same PAW files. A threshold shift is the vacuum step of a blank, which is the same stack with a layer of HfO₂, less this stack's. The learned potential is poor for open 4f shells, so it melted Y in place of Tb, and only the DFT relaxation tells the two apart. There Tb is trivalent, with its 4f electrons held in the core, so their levels are left out of the gap.", "check_against_measurements": "This method missed its check: for six elements, differences between mean shifts were 0.32 V off, where 0.25 was allowed and predicting no change gives 0.44. That supports a large change's direction, and not its size. The other quantities are unchecked. No measured shift was compared for Tb. Measured with Ti alone, in other stacks: about +0.25 V for 1 nm of its oxide (Maeng et al., Applied Physics Letters 96, 082905, 2010).", "limits": "There is no silicon channel, gate metal or fixed charge, and the layer was put at the interface by hand. The potentials have no explicit long-range electrostatics. PET-MAD's energies favour large dipoles more than r²SCAN's do, so it probably exaggerates differences between layers. The slab's free faces can set its gap. The melt's height is fixed by an assumed volume for each oxide, which the added thickness mostly repeats.", "note": "This is one small glass. Its step scatters from glass to glass by 0.6 to 1.2 V, depending on the layer, so only the mean of many is a prediction. A state's shares are as our DFT code divides it among the atoms, and another division would give other shares.", "caution": "Some of these results are doubtful; see the notes after them.", "zero_of_the_shifts": "The blank only adds HfO₂ to HfO₂, which should shift nothing, yet its vacuum step lies 0.26 ± 0.05 V from that of the stack with no layer, for an unknown cause. So the zero of these shifts is unsure by about that much, and those from the blank were mostly more negative than the measured ones. This layer's mean shift is negative from the blank and positive from the stack with no layer, so the calculation doesn't show which way it moves a threshold.", "threshold_shift_of_all_cells_V": {"mean": -0.127, "standard_error": 0.06, "cells": 128, "mean_from_the_stack_with_no_layer": 0.138}, "r2SCAN": {"vacuum_step_hafnia_less_silica_eV": -1.612, "slab_gap_eV": 3.502, "highest_filled_state_shares": {"O": 0.94, "Si": 0.0, "Hf": 0.03, "Ti": 0.03, "Tb": 0.0}, "lowest_empty_state_shares": {"O": 0.26, "Si": 0.0, "Hf": 0.05, "Ti": 0.68, "Tb": 0.01}, "threshold_shift_V": 0.216, "largest_force_left_eV_per_angstrom": 0.098, "dopants": {"Tb": {"effective_coordination_number": 6.2, "oxygen_bond_angstrom": 2.326, "share_of_its_oxygens_on_Si": 0.46, "share_of_its_oxygens_on_Hf": 0.62}, "Ti": {"effective_coordination_number": 4.67, "oxygen_bond_angstrom": 1.882, "share_of_its_oxygens_on_Si": 0.26, "share_of_its_oxygens_on_Hf": 0.63}}, "Si_O_Si_bridges": 41, "oxygens_on_one_Si": 14, "O_O_bonds": 0}, "structure_from_the_learned_potentials": {"cell_angstrom": [10.5, 10.5, 29.0], "elements": "O O Si O Si O O O O O Si Si O O O O O O O Si O O Si O O O O O Si O O O O Si O Si O Si O O Si O O O Si O O O Si O Si Si Si Si Si O O O O O O O O O Si Si Si Si O Si O Si O O O Hf O O O O O O O Hf Hf O O O O O Hf Hf O O O O O O Hf Hf O O Hf O Hf O O Hf Hf O Hf Hf O O Hf O Hf O O Hf O O O O O O Hf O Hf O O Hf O O O Hf O Hf Hf O O Hf Hf O Ti Ti Ti Ti O O O O O O Tb O O Ti O O O Ti O O O Tb O", "tags": "11101100100001111100010011001010101110101001101101000000001100000111111121221212111222211121221111211111122112211222122221212222112211121122211211111111111111111111111", "positions_angstrom": [[2.689, 5.192, 14.429], [10.349, 4.681, 9.796], [1.816, 0.645, 9.557], [2.556, 7.418, 8.792], [5.264, 2.96, 13.992], [9.156, 2.429, 15.307], [2.048, 0.667, 7.965], [3.734, 3.728, 6.031], [1.524, 9.58, 9.912], [0.396, 8.59, 7.747], [4.088, 7.032, 8.442], [5.14, 9.681, 6.913], [4.251, 5.845, 7.354], [3.729, 2.575, 13.764], [4.304, 9.553, 10.278], [10.273, 2.583, 12.9], [0.469, 7.241, 10.204], [1.126, 5.555, 12.208], [7.866, 5.01, 7.642], [4.957, 4.532, 6.716], [5.914, 10.472, 8.114], [8.097, 0.114, 9.519], [1.022, 4.642, 8.605], [4.654, 8.32, 7.652], [6.885, 4.267, 10.032], [6.64, 8.708, 10.29], [7.579, 8.41, 7.943], [7.849, 2.363, 8.382], [10.434, 2.952, 14.443], [9.134, 9.117, 5.871], [9.64, 10.169, 12.529], [1.551, 3.405, 7.693], [7.842, 5.099, 12.303], [1.189, 8.236, 9.095], [5.886, 1.341, 10.295], [0.87, 5.718, 10.639], [5.662, 9.195, 14.756], [7.139, 3.821, 8.462], [0.744, 7.032, 14.421], [9.204, 5.132, 5.499], [1.299, 5.657, 13.817], [6.347, 9.361, 5.837], [3.873, 10.435, 6.239], [2.135, 5.143, 9.711], [5.157, 8.265, 10.752], [7.524, 7.031, 5.756], [0.58, 8.47, 19.502], [0.546, 1.408, 10.197], [2.306, 0.413, 6.381], [3.172, 1.299, 10.205], [7.704, 5.474, 6.094], [7.001, 9.549, 8.937], [0.225, 5.644, 5.887], [2.143, 3.384, 6.151], [7.676, 8.526, 6.318], [5.615, 3.677, 7.933], [6.231, 4.824, 5.687], [2.024, 1.841, 5.648], [4.8, 6.921, 9.901], [8.062, 2.391, 11.151], [0.423, 7.21, 5.431], [0.58, 5.734, 7.481], [1.295, 9.807, 5.716], [1.266, 4.502, 5.322], [0.193, 8.676, 6.156], [5.171, 7.889, 13.92], [7.58, 5.931, 13.688], [7.471, 1.565, 9.838], [8.667, 7.082, 14.012], [7.212, 3.782, 11.551], [6.009, 3.375, 12.595], [4.506, 0.595, 10.785], [9.235, 6.897, 21.843], [3.06, 5.035, 17.486], [7.485, 9.65, 23.616], [5.738, 8.361, 23.237], [4.031, 3.303, 19.813], [2.24, 4.378, 21.653], [3.929, 0.349, 20.059], [3.989, 1.967, 23.675], [8.753, 4.817, 17.289], [8.16, 3.141, 19.402], [4.3, 8.491, 19.249], [9.242, 3.119, 23.241], [0.487, 0.534, 22.142], [5.743, 4.369, 21.656], [0.491, 1.968, 23.67], [10.227, 1.917, 17.62], [0.402, 0.583, 20.101], [1.935, 2.7, 18.611], [9.236, 8.362, 23.235], [8.939, 8.853, 19.639], [3.983, 9.652, 23.611], [7.487, 7.21, 23.663], [0.564, 5.866, 17.204], [0.081, 4.632, 14.459], [2.241, 8.186, 17.497], [6.918, 8.334, 19.34], [7.487, 5.778, 22.137], [5.769, 10.087, 19.348], [2.589, 0.135, 18.004], [5.7, 1.722, 18.888], [5.534, 6.744, 18.96], [7.647, 0.285, 20.063], [2.419, 9.33, 19.482], [3.984, 7.212, 23.663], [3.987, 4.407, 23.609], [9.312, 1.407, 19.324], [9.575, 5.976, 15.752], [0.483, 9.653, 23.607], [3.986, 5.781, 22.137], [6.076, 3.585, 19.687], [7.259, 5.604, 20.014], [7.491, 1.965, 23.678], [3.988, 0.534, 22.149], [0.489, 4.408, 23.604], [4.005, 5.534, 15.896], [5.741, 9.62, 21.658], [2.238, 6.9, 21.839], [5.742, 3.116, 23.243], [2.24, 1.648, 21.855], [0.55, 5.27, 19.926], [5.737, 6.894, 21.846], [4.038, 5.86, 19.991], [2.235, 9.624, 21.653], [9.24, 4.373, 21.653], [2.24, 3.119, 23.239], [5.74, 1.644, 21.861], [1.671, 1.543, 16.791], [6.094, 6.546, 13.93], [9.238, 1.648, 21.857], [7.489, 0.531, 22.15], [3.676, 2.124, 16.914], [4.972, 7.061, 17.052], [5.909, 4.665, 18.052], [2.236, 8.364, 23.232], [8.186, 10.082, 15.264], [2.431, 4.529, 19.301], [0.486, 5.783, 22.131], [7.492, 4.406, 23.611], [9.231, 9.623, 21.656], [9.122, 5.082, 19.236], [3.872, 8.908, 16.475], [0.488, 7.212, 23.659], [6.52, 0.202, 15.711], [3.751, 1.827, 18.656], [0.453, 7.53, 17.743], [0.072, 1.032, 11.969], [1.663, 0.545, 12.777], [7.426, 1.308, 16.94], [4.478, 0.464, 12.408], [5.309, 4.126, 15.168], [7.891, 4.944, 14.938], [9.209, 7.064, 18.804], [9.979, 8.93, 14.286], [0.32, 0.059, 15.801], [6.093, 1.743, 14.737], [3.179, 0.843, 13.646], [9.782, 7.914, 16.389], [1.33, 2.49, 15.095], [9.154, 10.151, 18.157], [9.247, 0.743, 16.392], [3.858, 7.512, 14.849], [4.922, 8.085, 12.338], [3.153, 10.385, 15.249], [7.182, 3.482, 16.431], [5.456, 9.988, 17.262]]}, "structure_after_r2SCAN": {"cell_angstrom": [10.5, 10.5, 29.0], "elements": "O O Si O Si O O O O O Si Si O O O O O O O Si O O Si O O O O O Si O O O O Si O Si O Si O O Si O O O Si O O O Si O Si Si Si Si Si O O O O O O O O O Si Si Si Si O Si O Si O O O Hf O O O O O O O Hf Hf O O O O O Hf Hf O O O O O O Hf Hf O O Hf O Hf O O Hf Hf O Hf Hf O O Hf O Hf O O Hf O O O O O O Hf O Hf O O Hf O O O Hf O Hf Hf O O Hf Hf O Ti Ti Ti Ti O O O O O O Tb O O Ti O O O Ti O O O Tb O", "tags": "11101100100001111100010011001010101110101001101101000000001100000111111121221212111222211121221111211111122112211222122221212222112211121122211211111111111111111111111", "positions_angstrom": [[3.139, 5.288, 14.282], [10.414, 4.681, 9.844], [1.853, 0.639, 9.544], [2.556, 7.418, 8.792], [5.548, 3.019, 13.904], [9.565, 2.506, 15.162], [2.048, 0.667, 7.965], [3.734, 3.728, 6.031], [1.536, 9.582, 9.919], [0.396, 8.59, 7.747], [4.088, 7.032, 8.442], [5.14, 9.681, 6.913], [4.251, 5.845, 7.354], [4.025, 2.64, 13.665], [4.344, 9.56, 10.235], [10.522, 2.748, 12.727], [0.507, 7.235, 10.222], [1.435, 5.551, 12.137], [7.866, 5.01, 7.642], [4.957, 4.532, 6.716], [5.914, 10.472, 8.114], [8.118, 0.105, 9.494], [1.022, 4.642, 8.605], [4.654, 8.32, 7.652], [6.952, 4.317, 10.002], [6.679, 8.703, 10.286], [7.579, 8.41, 7.943], [7.849, 2.363, 8.382], [10.814, 3.018, 14.267], [9.134, 9.117, 5.871], [9.601, 10.306, 12.395], [1.551, 3.405, 7.693], [8.122, 5.18, 12.149], [1.189, 8.236, 9.095], [5.944, 1.336, 10.326], [0.985, 5.721, 10.62], [5.974, 9.313, 14.602], [7.139, 3.821, 8.462], [1.129, 7.093, 14.27], [9.204, 5.132, 5.499], [1.72, 5.713, 13.721], [6.347, 9.361, 5.837], [3.873, 10.435, 6.239], [2.194, 5.15, 9.634], [5.191, 8.268, 10.709], [7.524, 7.031, 5.756], [1.002, 8.602, 19.31], [0.589, 1.445, 10.118], [2.306, 0.413, 6.381], [3.21, 1.302, 10.18], [7.704, 5.474, 6.094], [7.001, 9.549, 8.937], [0.225, 5.644, 5.887], [2.143, 3.384, 6.151], [7.676, 8.526, 6.318], [5.615, 3.677, 7.933], [6.231, 4.824, 5.687], [2.024, 1.841, 5.648], [4.817, 6.919, 9.886], [8.195, 2.425, 11.078], [0.423, 7.21, 5.431], [0.58, 5.734, 7.481], [1.295, 9.807, 5.716], [1.266, 4.502, 5.322], [0.193, 8.676, 6.156], [5.461, 7.993, 13.813], [7.934, 6.059, 13.515], [7.522, 1.56, 9.834], [9.06, 7.186, 13.782], [7.423, 3.858, 11.475], [6.242, 3.495, 12.52], [4.542, 0.596, 10.766], [9.698, 7.039, 21.616], [3.466, 5.203, 17.314], [7.949, 9.792, 23.39], [6.201, 8.503, 23.01], [4.474, 3.431, 19.6], [2.703, 4.519, 21.426], [4.378, 0.491, 19.834], [4.453, 2.109, 23.448], [9.18, 4.94, 17.075], [8.595, 3.277, 19.159], [4.739, 8.639, 19.03], [9.705, 3.26, 23.014], [0.95, 0.675, 21.916], [6.207, 4.511, 21.429], [0.954, 2.109, 23.443], [10.673, 2.021, 17.41], [0.868, 0.729, 19.873], [2.375, 2.83, 18.394], [9.699, 8.504, 23.008], [9.383, 8.98, 19.442], [4.446, 9.793, 23.384], [7.95, 7.351, 23.436], [0.962, 6.013, 17.009], [0.556, 4.668, 14.426], [2.66, 8.302, 17.352], [7.362, 8.49, 19.108], [7.95, 5.92, 21.91], [6.22, 10.245, 19.128], [3.027, 0.248, 17.797], [6.14, 1.883, 18.654], [5.992, 6.898, 18.762], [8.096, 0.435, 19.843], [2.84, 9.453, 19.285], [4.448, 7.353, 23.436], [4.45, 4.548, 23.382], [9.762, 1.549, 19.112], [9.965, 6.114, 15.535], [0.946, 9.794, 23.38], [4.449, 5.922, 21.91], [6.508, 3.742, 19.463], [7.71, 5.746, 19.788], [7.955, 2.107, 23.451], [4.451, 0.675, 21.922], [0.952, 4.55, 23.377], [4.456, 5.664, 15.754], [6.204, 9.762, 21.431], [2.701, 7.041, 21.612], [6.205, 3.257, 23.016], [2.703, 1.789, 21.628], [1.0, 5.406, 19.712], [6.2, 7.035, 21.62], [4.511, 5.982, 19.781], [2.698, 9.765, 21.426], [9.703, 4.514, 21.426], [2.704, 3.261, 23.012], [6.204, 1.786, 21.635], [2.088, 1.606, 16.598], [6.456, 6.699, 13.803], [9.701, 1.79, 21.63], [7.952, 0.672, 21.923], [4.082, 2.245, 16.684], [5.43, 7.219, 16.873], [6.332, 4.815, 17.829], [2.7, 8.505, 23.005], [8.587, 10.159, 15.08], [2.872, 4.644, 19.111], [0.95, 5.924, 21.904], [7.955, 4.548, 23.384], [9.695, 9.764, 21.43], [9.575, 5.232, 18.993], [4.274, 9.045, 16.346], [0.951, 7.354, 23.432], [6.926, 0.297, 15.523], [4.188, 1.964, 18.431], [0.854, 7.678, 17.519], [0.128, 1.107, 11.884], [1.616, 0.439, 12.792], [7.843, 1.371, 16.763], [4.437, 0.458, 12.378], [5.685, 4.19, 15.059], [8.276, 5.072, 14.754], [9.633, 7.2, 18.592], [10.403, 9.08, 14.03], [0.708, 0.102, 15.651], [6.468, 1.825, 14.572], [3.187, 0.997, 13.6], [10.167, 8.045, 16.168], [1.73, 2.392, 14.77], [9.607, 10.268, 17.965], [9.646, 0.796, 16.217], [4.178, 7.625, 14.777], [4.994, 8.097, 12.286], [3.416, 10.535, 15.146], [7.604, 3.568, 16.253], [5.865, 10.139, 17.07]]}, "notes_on_the_results": {"known_limit": "Where our DFT code holds a lanthanide's 4f shell in the core, it uses pslibrary's PAW files with an added f projector. That projector was set by agreement with VASP, so a repeat in VASP isn't wholly independent. "}, "run_times": ["melt and quench of 2 cells with the learned potential PET-MAD, 64 runs (167 atoms): 2,082 to 5,155 s each on 4 vCPUs (AMD EPYC, Intel Xeon).", "r²SCAN relaxation in our DFT code, 128 runs (167 atoms): 120 to 1,335 s each on 16 vCPUs (AMD EPYC, Intel Xeon).", "HSE06 single point in our DFT code, 4 runs (167 atoms): 457 to 1,070 s each on 16 vCPUs (AMD EPYC, Intel Xeon)."]}